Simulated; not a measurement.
{"formula": "BAs", "space_group": "P6_3mc", "property": "elastic stiffness", "method": {"name": "r²SCAN, from the stresses under strains of about 1% with the atoms relaxed, at 0 K", "program": "dft", "known_error": "In our tests of r²SCAN on semiconductors and insulators without moments, the bulk modulus was typically 6% from the measured one (167 crystals), and the shear modulus 4%, mostly too high (57)."}, "notes": ["The constants are the independent ones, in Voigt's notation, with x along a and y in the plane of a and b.", "The first three moduli are a polycrystal's, as Hill's means of Reuss's and Voigt's bounds, and they give the sound speeds and the Debye temperature. The hydrostatic bulk modulus is a single crystal's, in the limit of zero pressure. The minimum conductivity is Cahill's estimate of what vibrations alone would carry in the same solid fully disordered, at high temperature, and isn't the crystal's.", "An elastically stable crystal can still have unstable vibrations.", "The remaining notes are on the crystal's structure and ground state.", "The gap in r²SCAN is typically 20 to 30% too narrow, by our tests."], "caution": "The crystal's structure or ground state is in some doubt; see the notes after the results.", "values": {"bulk_modulus_GPa": 141, "shear_modulus_GPa": 139, "young_modulus_GPa": 314, "poisson_ratio": 0.13, "elastically_stable": true, "elastic_constants_GPa": {"C11": 345, "C12": 53.4, "C13": 21.3, "C33": 388, "C44": 116}, "density_g_per_cm3": 5.21, "hydrostatic_bulk_modulus_GPa": 141, "bulk_modulus_bounds_GPa": [141, 141], "shear_modulus_bounds_GPa": [137, 141], "universal_anisotropy_index": 0.14, "bulk_over_shear_modulus": 1.01, "young_moduli_along_x_y_z_GPa": [336, 336, 386], "linear_compressibilities_along_x_y_z_per_TPa": [2.39, 2.39, 2.32], "longitudinal_sound_speed_km_per_s": 7.92, "transverse_sound_speed_km_per_s": 5.17, "mean_sound_speed_km_per_s": 5.66, "debye_temperature_K": 705, "minimum_lattice_thermal_conductivity_W_per_m_K": 1.8}, "measured": ["Measured on BAs (zincblende, F-43m): Debye temperature 800 K.", "Measured on BAs (cubic, F-43m): Poisson's ratio 0.22.", "Measured on BAs (cubic, F-43m): Young's modulus 388 GPa (single crystal).", "Measured on BAs (cubic, F-43m): bulk modulus 148 GPa.", "Measured on BAs (cubic, F-43m): bulk modulus 142 GPa (single crystal).", "Measured on BAs (zincblende, F-43m): density 5.22 g/cm³ (300 K).", "Measured on BAs (F-43m): density 5.22 g/cm³.", "Measured on BAs (zincblende, F-43m): shear modulus 128 GPa (single crystal, averaged).", "Measured on BAs (cubic, F-43m): shear modulus 128 GPa."], "structure": {"cell": {"a": 3.366, "c": 5.574}, "sites": [["B", "2b", "1/3", "2/3", 0], ["As", "2b", "1/3", "2/3", 0.3742]], "relaxed_in": "r²SCAN", "starting_structure": "a calculated one from the Alexandria database"}, "ground_state": {"method": "r²SCAN", "program": "dft", "energy_above_hull_meV_per_atom": 30, "magnetic_order": "none"}, "notes_on_the_results": {"notes": ["The remaining notes are on the crystal's structure and ground state.", "Another structure of this formula, a measured one (COD 9008833) in space group F-43m, lies 12 meV per atom below the crystal."]}, "run_times": {"this_property": ["r²SCAN relaxation in a fixed cell for the elastic constants, 4 runs (4 atoms, 486 k-points, 3 steps): 10 to 20 s each on 4 vCPUs (AMD EPYC), summing to 60 s."]}}